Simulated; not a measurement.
{"formula": "SrMg3In", "space_group": "P2_1/m", "property": "orbital make-up of the electronic states", "method": {"name": "r²SCAN, with Löwdin's projections of the states", "program": "our DFT code", "known_error": "In our tests on 61 crystals, our DFT code and VASP agreed within 0.05 eV on a centre and 1 point on a share nine times in ten, but another choice of orbitals often changes a share by 10 to 60% of itself, and typically moves a centre by 0.1 eV, or by 0.3 for an early metal's d and 0.7 for a metal's p."}, "notes": ["Our DFT code projects the states on free atoms' orbitals, made orthogonal by Löwdin's method, and our own script averages over energy, so counts and shares are approximate.", "A shell's centre is the mean energy of the middle 80% of its filled states, over all its element's atoms, and its marks are the means around their 10% and 90% points. Its count includes its share of the bonds, so a formally empty shell has one too.", "Energies are from the Fermi level, and states are counted down to −17 eV. A shell may have gaps between its marks, so its centre is a mean and needn't be a level. Weight in a distant band can pull a mark far out, and the centre too.", "Densities of states are of both spins, and are converged to about 5%, except beside narrow peaks and in dips. Those at the Fermi level are averaged over about 0.1 eV, so beside a steep edge they take in its tail.", "The rest of the states lies in shells that aren't named, such as most elements' outer s, or in no orbital, as between the atoms. Most metals' empty p shells aren't projected on, so their neighbours' counts and shares take in part of that weight.", "The empty d shell of Sr is projected on for the shares, and not for the counts.", "The d shell of Sr is wide enough to take in part of the neighbours' states, so its weight at the Fermi level can be too high.", "These states are calculated without spin–orbit coupling, which would split In 5p."], "structure": {"cell": {"a": 7.782, "b": 4.713, "c": 8.125, "beta": 106.49}, "sites": [["Sr", "2e", 0.1944, 0.25, 0.1778], ["Mg", "2e", 0.0831, 0.25, 0.6369], ["Mg", "2e", 0.6642, 0.25, 0.477], ["Mg", "2e", 0.6731, 0.25, 0.1108], ["In", "2e", 0.4742, 0.25, 0.7443]], "relaxed_in": "r²SCAN", "starting_structure": "a calculated one from the Alexandria database"}, "values": {"filled_shells": {"In 5s": {"electrons_per_atom": 1.7, "centre_eV": -5.67, "lower_mark_eV": -7.2, "upper_mark_eV": -2.2}, "In 5p": {"electrons_per_atom": 3.9, "centre_eV": -1.9, "lower_mark_eV": -3.9, "upper_mark_eV": -0.4}}, "states_at_the_fermi_level_per_eV_per_atom": 0.46, "mean_states_per_eV_per_atom_in_ranges_from_the_fermi_level": {"−1.5 to 0 eV": 0.52, "−0.3 to 0 eV": 0.49, "0 to 0.3 eV": 0.45, "0 to 1.5 eV": 0.41}, "shares_at_the_fermi_level_percent": {"Sr 4d": 31, "In 5p": 30, "In 5s": 1, "the rest": 38}, "states_at_the_fermi_level_per_eV_per_atom_of_its_element": {"Sr 4d": 0.72, "In 5s": 0.028, "In 5p": 0.68}}, "ground_state": {"method": "r²SCAN", "program": "our DFT code", "energy_above_hull_meV_per_atom": 61, "magnetic_order": "none"}, "notes_on_the_results": {"notes": ["Within 1.5 eV of the Fermi level the density of states, per eV and atom and averaged over about 0.1 eV, is highest (0.58) at −1.05 eV. Within 1.5 eV of the Fermi level it is lowest (0.34) at +1.10 eV."]}, "run_times": {"this_property": ["Our DFT code, r²SCAN single point with density of states, 2 runs (10 atoms, 200 k-points, 1,134-point k-mesh for the density of states): 50 to 52 s each on 16 vCPUs.", "Of these, the runs added for the analysis of the shells (methods run: r²SCAN) used 13 vCPU-minutes.", "Of these, the runs added for the analysis of the Fermi level (methods run: r²SCAN) used 14 vCPU-minutes.", "A calculation may also rest on runs that weren't added for it."]}}